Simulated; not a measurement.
{"formula": "PbZr3O7", "space_group": "P2_1/m", "property": "electronic permittivity and Born charges", "method": {"name": "HSE06 perturbation theory, with the ions held, on the structure from r²SCAN", "program": "dft", "known_error": "In our tests of HSE06 on 19 crystals without moments, the electronic permittivity was typically 2% from the measured one, and at worst 35% too low."}, "notes": ["Those differ slightly, which adds to the error of any difference between the runs, and can by itself fail a check.", "The indices and the reflectance, at normal incidence, hold well below the gap and above the vibrations, and the polarisability is by Clausius and Mossotti's relation. A single permittivity is a mean over directions, and the single index and the reflectance follow from the mean electronic permittivity. The principal indices are listed lowest first, and the birefringence is their spread.", "Tensors have x along a and y in the plane of a and b, and a Born tensor is that of the atom at its site's listed position, with a row for each direction of the field. An element's sites are numbered in the structure's order.", "The values leave out spin–orbit coupling.", "The remaining notes are on the crystal's structure and ground state.", "The gap in r²SCAN is typically 20 to 30% too narrow, by our tests.", "With spin–orbit coupling a gap in r²SCAN is usually too narrow, so it needn't be nearer the real one than the gap without."], "caution": "Some of these results are doubtful; see the notes after them.", "structure": {"cell": {"a": 7.059, "b": 4.005, "c": 11.647, "beta": 97.64}, "sites": [["Pb", "2e", 0.0164, 0.25, 0.3705], ["Zr", "2e", 0.3125, 0.25, 0.9318], ["Zr", "2e", 0.4498, 0.25, 0.6061], ["Zr", "2e", 0.7623, 0.25, 0.8429], ["O", "2e", 0.0509, 0.25, 0.8592], ["O", "2e", 0.1561, 0.25, 0.5575], ["O", "2e", 0.2455, 0.25, 0.1087], ["O", "2e", 0.4475, 0.25, 0.7863], ["O", "2e", 0.5294, 0.25, 0.4312], ["O", "2e", 0.6391, 0.25, 0.0162], ["O", "2e", 0.7484, 0.25, 0.6712]], "relaxed_in": "r²SCAN", "starting_structure": "a guess, made by putting other elements into another crystal's structure, and relaxing or resizing it with learned potentials"}, "values": {"electronic_permittivity": 4.25, "refractive_index": 2.06, "principal_refractive_indices": [2.043, 2.065, 2.075], "birefringence": 0.032, "reflectance_below_the_gap": 0.12, "electronic_polarisability_Å3_per_formula_unit": 20.2, "electronic_permittivity_tensor": [[4.3, 0, -0.02], [0, 4.26, 0], [-0.02, 0, 4.18]], "born_charges_e": [{"site": "Pb", "mean": 3.08, "tensor": [[2.57, 0, -0.26], [0, 3.76, 0], [-0.4, 0, 2.91]]}, {"site": "Zr1", "mean": 5.31, "tensor": [[5.74, 0, -0.04], [0, 4.71, 0], [-0.03, 0, 5.49]]}, {"site": "Zr2", "mean": 5.53, "tensor": [[5.89, 0, 0.4], [0, 5.5, 0], [0.83, 0, 5.19]]}, {"site": "Zr3", "mean": 5.18, "tensor": [[5.44, 0, -0.14], [0, 5.08, 0], [-0.09, 0, 5.01]]}, {"site": "O1", "mean": -2.69, "tensor": [[-4.88, 0, -1.15], [0, -1.25, 0], [-1.27, 0, -1.96]]}, {"site": "O2", "mean": -2.79, "tensor": [[-3.49, 0, -0.43], [0, -2.39, 0], [-0.62, 0, -2.48]]}, {"site": "O3", "mean": -2.69, "tensor": [[-1.4, 0, 0.56], [0, -4.12, 0], [0.54, 0, -2.55]]}, {"site": "O4", "mean": -2.74, "tensor": [[-3.1, 0, 0.85], [0, -1.07, 0], [0.7, 0, -4.05]]}, {"site": "O5", "mean": -2.74, "tensor": [[-1.61, 0, 0.43], [0, -4.49, 0], [0.35, 0, -2.12]]}, {"site": "O6", "mean": -2.65, "tensor": [[-2.05, 0, -0.01], [0, -3.7, 0], [0.08, 0, -2.21]]}, {"site": "O7", "mean": -2.8, "tensor": [[-3.12, 0, -0.22], [0, -2.03, 0], [-0.08, 0, -3.24]]}]}, "ground_state": {"method": "r²SCAN", "program": "dft", "energy_above_hull_meV_per_atom": 58, "magnetic_order": "none"}, "notes_on_the_results": {"notes": ["The field's k-mesh was a little too coarse. So HSE06's response is corrected by two thirds of the change that r²SCAN shows from that mesh to a converged one, since HSE06's electronic permittivity changed by about that share in our tests. Uncorrected, the mean electronic permittivity is 4.19.", "The structure's stability wasn't tested in HSE06. In r²SCAN a vibration at Γ is imaginary, at 39i cm⁻¹."]}, "run_times": {"this_property": ["HSE06 single point (22 atoms, 8 k-points): 14 s on 16 vCPUs (AMD EPYC).", "HSE06 DFPT permittivity and Born charges with their ground state (22 atoms, 8 k-points): 7.9 min on 16 vCPUs (AMD EPYC).", "r²SCAN DFPT permittivity and Born charges with their ground state (22 atoms, 8 k-points): 64 s on 16 vCPUs (AMD EPYC).", "r²SCAN DFPT permittivity and Born charges with their ground state (22 atoms, 30 k-points, further k-points of its own for the field's response): 23 s on 16 vCPUs (AMD EPYC).", "Together these used 2.6 vCPU-hours."]}}